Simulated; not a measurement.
{"step": "SiI2(CH3)2* → SiI2CH3* + CH3*", "face": "Cu(111)", "about": "Part of a network of reactions for the thermal atomic layer deposition of Cu on itself. The slab was cut from the crystal at rev-vdW-DF2's lattice (a = 3.608 Å), and is 6.2 Å thick, with its lowest 50% of atoms held. In rev-vdW-DF2's tests of this slab with Cl, CO and an adatom, a finer k-mesh than the energies' moved an energy of adsorption by up to 0.02 eV (1.4%), a wider cell (where the site was the same) by 0.03 eV (2.2%), and more held layers by 0.04 eV (3.0%), where the percentages are of those energies' mean size.", "method": "Plane-wave PAW DFT in our DFT code. rev-vdW-DF2 made the structures and vibrations, from starts that learned potentials proposed, and r²SCAN+rVV10, optB88-vdW and RPBE are single points on those structures. optB88-vdW is close kin to rev-vdW-DF2, so their agreement shows little, and RPBE has no dispersion, so it binds large fragments too weakly. A star marks what is adsorbed. Each fragment is alone in its cell on a clean face, where a film that grows is crowded and rough. Energies are electronic, with no zero-point energy unless they say so. The slab is Cu64, with its lowest 32 atoms held, in a cell of 0.90 nm² by 25 Å, with a dipole correction. Its k-mesh is 2×2 shifted for structures and 4×4 shifted for energies, which are extrapolated from a Gaussian smearing of 0.2 eV. Each energy had a search for lower electronic states. rev-vdW-DF2's also tested for a magnet, and the other methods have spin only where it found one. Wavenumbers are with the slab held still, so by the reduced mass the stretch of a bond to one of its atoms is too low, by up to about half where that atom is much the lighter. Reactants and products are each at their lowest found, and apart, from runs that aren't among those timed here. For a metal complex that any cycle doses, a whole silane, H2, O2, O3 and N2O, that is only among the forms in which it lands from the gas. Free molecules and solids were relaxed in rev-vdW-DF2 too, in cells and meshes of their own, and each method has one cutoff for them and the slab. Atoms count as bonded within 1.22 times the sum of their covalent radii plus 0.1 Å, and hollows of different stacking aren't told apart.", "search": "The learned potential PET-MAD began 36 scans and 80 guesses with the bonds half made, and refined the lowest. Another learned potential climbed from 32 copies of the lowest tops. DFT tried 3 of the lowest paths, and a lower one may exist. Moves between sites and conformers are taken to be faster than the step. One calculator jumped between all these structures, which is the likely cause of any warning on its trajectory's energy.", "known_errors": ["Against 15 barriers of small molecules on Ru, Rh, Ir and NiAl, derived from measurements (three are those of functionals that match molecular beams, one of them RPBE), the mean absolute error was 0.41 eV (46% of the mean size) in rev-vdW-DF2, 0.50 (55%) in r²SCAN+rVV10, 0.35 (39%) in optB88-vdW and 0.16 (18%) in RPBE. On average rev-vdW-DF2 put the 7 from the gas 0.56 eV (77%) too low, the 5 splittings on the surface 0.29 eV (31%) too low and the 3 recombinations 0.28 eV (22%) too high. In rev-vdW-DF2, 29 differences between them of over 0.2 eV (0.87 on average) were 58% off, and 86% had the right sign. So rev-vdW-DF2 missed our pass mark (0.2 eV and 25%, with differences under 50% off and 85% right in sign). RPBE met it. Trends between faces are barely tested. No measured case had a halogen, a precursor or a large ligand, or was on Mo or a silicide.", "A random 162 steps were searched again on PET-MAD alone, about three times as hard and from another seed. In rev-vdW-DF2 its top was over 0.1 eV lower (about 14% of a typical barrier) in 24, and that much higher in 11. Only 10 of the lower ones were converged saddles that lead to the products, and those were at most 0.5 eV lower.", "As a test of the program alone, VASP made r²SCAN+rVV10 single points on the same structures for 1099 steps of smaller fragments without spin. Its barriers differed from our DFT code's by a mean 0.004 eV (0.6% of their mean size), and by at most 0.03."], "outcome": "On the lowest proposed path DFT couldn't converge this step's saddle, so the barrier is only an estimate, which may be too high or too low. The top is no stationary point: DFT relaxed it with its reacting coordinates held where PET-MAD's path was highest, and with springs on any other bond within the adsorbate that was about to part. Its distances from the slab were held too, as a first relaxation slid away from that point or was otherwise unsound. ", "reaction_energy_eV": {"rev-vdW-DF2": 1.09, "r²SCAN+rVV10": 0.96, "optB88-vdW": 1.16, "RPBE": 1.54, "range": "0.58 eV, 49% of their mean size (0.20 eV without RPBE)", "signs": "agree"}, "in_rev-vdW-DF2": {"apart": {"SiI2(CH3)2*": "I to 1 Cu (×2)", "CH3*": "C to 3 Cu", "SiI2CH3*": "I to 2 Cu (×2)"}, "at_the_top": {"bonds_to_the_slab_Å": {"I10–Cu(s)": [2.77, 2.82, 3.04], "I11–Cu(s)": [2.82]}, "own_bonds_Å": {"C1–Si5": 1.87, "Si5–C6": 1.86, "Si5–I10": 2.55, "Si5–I11": 2.51}, "bader_charge_e": 0.13, "bader_charges_e": {"C1": -0.76, "Si5": 2.16, "C6": -0.72, "I10": -0.34, "I11": -0.4}, "work_function_eV": {"clean": 5.02, "with_it": 3.47}, "d_band_centre_of_the_bonded_atoms_when_clean_eV": -2.44, "largest_move_of_a_slab_atom_Å": 0.13, "wavenumbers_cm-1": "11 19 25 42 53 58 70 108 142 144 163 187 212 268 314 657 693 730 765 779 826 1221 1243 1370 1377 1398 1404 2903 2934 2982 2995 3004 3035", "structure_Å": "C1 0.00 0.00 3.09; H2 0.37 0.73 2.35; H3 -0.98 -0.37 2.74; H4 -0.13 0.50 4.07; Si5 1.20 -1.41 3.36; C6 1.27 -1.84 5.16; H7 1.60 -0.97 5.75; H8 1.96 -2.67 5.36; H9 0.27 -2.13 5.51; I10 0.54 -3.70 2.45; I11 3.56 -0.90 2.69; Cu(s) -0.71 -4.00 -0.01; Cu(s) 0.61 -1.76 0.12; Cu(s) 1.90 -4.01 0.00; Cu(s) 3.16 -1.78 0.03"}}, "notes": ["SiI2(CH3)2* is taken as it lands from the gas, with no full bond from its Si to the slab. A form with one may be much lower, and may be the one in which it lands on another face.", "Past the top further bonds part, to give SiCH3* + CH3* + 2 I*, so the path doesn't end at the equation's products, and any backward rate follows only from detailed balance. ", "In RPBE the reactant lies above the free molecule at this structure, so that method's rates here mean little.", "In rev-vdW-DF2, r²SCAN+rVV10, optB88-vdW, RPBE the top lies below the reactants or the products, so the barrier is only the rise to the higher of those."], "run_times": ["a search for a fragment's poses with the learned potential PET-MAD (75 atoms): 669 s on 16 vCPUs (AMD EPYC).", "a search for a step's saddles with the learned potential PET-MAD (75 atoms): 4,005 s on 16 vCPUs (Intel Xeon).", "rev-vdW-DF2 search for a saddle and its ends in our DFT code, with the learned potential PET-MAD choosing the steps (75 atoms): 7,263 s on 16 vCPUs (AMD EPYC).", "rev-vdW-DF2 relaxation of a slab in our DFT code (64 atoms): 33 s on 16 vCPUs (AMD EPYC).", "rev-vdW-DF2 single point on a slab in our DFT code, with a search for lower electronic states, 3 runs (64 to 75 atoms): 22 to 553 s each on 16 vCPUs (AMD EPYC).", "r²SCAN+rVV10 single point on a slab in our DFT code, with a search for lower electronic states, 2 runs (64 to 75 atoms): 210 to 464 s each on 16 vCPUs (AMD EPYC).", "optB88-vdW single point on a slab in our DFT code, with a search for lower electronic states, 2 runs (64 to 75 atoms): 73 to 192 s each on 16 vCPUs (Intel Xeon).", "RPBE single point on a slab in our DFT code, with a search for lower electronic states, 2 runs (64 to 75 atoms): 50 s each on 16 vCPUs (AMD EPYC).", "searches for saddles and their ends with a learned potential, and not DFT (75 atoms): 15 s on one shared H100.", "rev-vdW-DF2 relaxation of a held top in our DFT code, with the learned potential PET-MAD choosing the steps (75 atoms): 63 s on 16 vCPUs (AMD EPYC).", "rev-vdW-DF2 force constants of an adsorbate by finite differences in our DFT code, 2 runs (75 atoms): 783 to 1,572 s each on 16 vCPUs (Intel Xeon)."]}